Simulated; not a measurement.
{"formula": "MnPd2Zn", "space_group": "I4/mmm", "property": "plasma frequency and Fermi velocity", "method": {"name": "r²SCAN", "program": "The DFT code and BoltzTraP2 26.3.1", "known_error": "In our tests on 28 metals, its plasma frequencies missed the measured ones by 13% in the median and were mostly too high, most of all in the magnets Fe and FeSn, at 1.7 and 2.6 times the measured."}, "notes": ["BoltzTraP2 interpolated the bands from 175 irreducible k-points. The sums over the Fermi surface are at 300 K, without spin–orbit coupling. The plasma frequency is Drude's, unscreened. All electrons are taken to have one mean free path λ, which isn't calculated. Correlations that make electrons heavier are left out.", "These are the figures of the magnetic order that is given, and can change much with that order.", "The remaining notes are on the crystal's structure and ground state.", "r²SCAN can give a metal moments that are too large, or that the real one lacks, and can choose the wrong order."], "caution": "The crystal's structure or ground state is in some doubt; see the notes after the results.", "structure": {"cell": {"a": 4.063, "c": 6.955}, "sites": [["Mn", "2a", 0, 0, 0], ["Pd", "4d", 0, 0.5, 0.25], ["Zn", "2b", 0, 0, 0.5]], "relaxed_in": "r²SCAN", "starting_structure": "a calculated one from the Materials Project"}, "values": {"plasma_frequency_eV": 3.55, "rms_fermi_velocity_1e5_m_per_s": 6.7, "resistivity_times_mean_free_path_1e-16_ohm_m2": 27.4, "lowest_plasma_frequency_eV": 3.45, "highest_plasma_frequency_eV": 3.73, "resistivity_times_mean_free_path_along_best_axis_1e-16_ohm_m2": 25.4, "resistivity_times_mean_free_path_along_worst_axis_1e-16_ohm_m2": 28.5}, "ground_state": {"method": "r²SCAN", "program": "dft", "energy_above_hull_meV_per_atom": 4, "magnetic_order": "antiferromagnetic"}, "notes_on_the_results": {"notes": ["The plasma frequency is 3.45 eV in the ab plane and 3.73 along c, with a root mean square of 3.55. On their own k-mesh, these sums have 0.15 states per eV and atom at the Fermi level.", "The resistivity times λ is 28.5 × 10⁻¹⁶ Ω m² in the ab plane and 25.4 along c, with a harmonic mean of 27.4.", "The remaining notes are on the crystal's structure and ground state.", "The crystal's relaxation began in space group Fm-3m with 4 atoms in the primitive cell, and didn't keep that symmetry.", "Against the structure on which the magnetic orders were first compared, the lowest one's relaxation strains the crystal by up to 12.5%."]}, "run_times": {"this_property": ["r²SCAN single point with band energies, 3 runs (8 atoms, 2,048 k-points, spin-polarised): from 29 s (bands at 75 k-points) to 44 s (bands at 320 k-points) on 16 vCPUs (Intel Xeon), summing to 1.8 min.", "BoltzTraP2, band interpolation and Boltzmann transport, 2 runs (8 atoms, 12 bands): 14 s (175 irreducible k-points) and 16 s (75 irreducible k-points) on 4 vCPUs (AMD EPYC).", "Together these used 31 vCPU-minutes."]}}